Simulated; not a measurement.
{"material": "A free film of monoclinic (P2₁/c) Hf0.5Zr0.5O2 with (100) faces, 2 layers of cations thick, at its crystal's own lattice, bare", "series": ["A free film of Hf0.5Zr0.5O2 with faces that come from the fluorite cube's {100}, 2 layers of cations thick, at its crystal's own lattice, bare. What changes is the phase and its face.", "A free film of monoclinic (P2₁/c) Hf0.5Zr0.5O2 with (100) faces, at its crystal's own lattice, bare. What changes is the thickness.", "A free film of a compound in the phase monoclinic (P2₁/c) with (100) faces, 2 layers of cations thick, at its crystal's own lattice, bare. What changes is the compound."], "method": "Plane-wave PAW DFT in VASP 6.6.1, with static nuclei and a 600 eV cutoff, on a neutral periodic film of Hf2Zr2O8 with 14 Å of vacuum and a dipole correction. It was cut from the crystal's r²SCAN+rVV10 structure (indexed on a cell of 5.107, 5.209 and 5.268 Å at 90.0°, 99.2° and 90.0°), with a face of 5.209 × 5.268 Å at 90.0°. Hf and Zr fill alternate planes, which cross the film. Energies are on a 2×2 k-mesh that is shifted off Γ. Levels are on a 2×2 one with Γ, which can miss a band's edge, and so are HSE06's energies, as differences from r²SCAN+rVV10's. One-shot HSE06 is HSE06's energy and levels on r²SCAN+rVV10's orbitals, without self-consistency. There is no vibrational energy, substrate or electrode. The learned potential PET-MAD, with an electrostatic term of ours, relaxed 162 arrangements of a face on 1 cut between the layers of cations, with the inside held, and then 10 whole films. It also relaxed 5 starts made from the forms that like films take at another thickness or strain, in a smaller cell or in a like compound, or from its own with Hf and Zr exchanged. With steps from PET-MAD, r²SCAN+rVV10 relaxed 2 structures, and this is the lowest that keeps the phase. The others ended -0.89 eV from it. No larger cell was searched, and no other phase unless this film or a like one fell into it. Every atom was free, with no symmetry. The other functionals' values are single points on that structure and on its crystal's. By our own marks, a film keeps its phase if at most a twentieth of its middle layers' bonds break, as few are new, and as vectors they lie within 0.42 Å of the crystal's on average. A bond that moves by over 1.2 Å counts as broken.", "known_errors": ["r²SCAN+rVV10's bare surface energies, as means over Wulff shapes, against 17 measured on oxides, nearly all by calorimetry on powders: 28% off on average (our mark is 25%), and 7 are too large in size; the changes between them are 79% off (mark 50%), and 37 of 49 go the right way. This missed our marks. The measurements disagree too: monoclinic ZrO2 has 3.45 J/m² by its heat of solution (Radha et al., 2009), and 1.93 by that of adsorbing water (Drazin and Castro, 2015).", "r²SCAN+rVV10's shifts of the outer atoms, against 18 from diffraction on TiO2, Al2O3, MgO and ZnO: 64% off on average (our mark is 40%), and 12 are too large in size; 16 of 18 have the right sign. This missed our marks.", "The crystals' ionisation energies in HSE06, one-shot or self-consistent, against 9 from photoemission on oxides and GaN: 7% off on average (our mark is 10%), and 3 are too large in size; the changes between them are 71% off (mark 50%), and 24 of 27 go the right way. This missed our marks.", "A search with twice the effort, from another seed, found a lower form, by over 0.02 J/m², in 0 of 40 bare films that keep their phase. The largest gain was 0.00 J/m², or 0% of their mean surface energy.", "The records give the forms so found, but a film with no such start may have missed as much.", "In PBEsol, Quantum ESPRESSO's energies for each area differ from VASP's by 1.1% on average, in 82 of our bare films.", "On average over the 306 of our bare Hf0.5Zr0.5O2 films that had both, one-shot HSE06 differs from self-consistent HSE06 by 0.2% in the energy for each area, +0.05 eV (+0.6%) in the ionisation energy and +0.13 eV (+2.4%) in the gap."], "doubts": ["Some of these results are doubtful; see the notes after them."], "thickness_at_the_crystal's_density_nm": 0.5, "r²SCAN+rVV10_phase": "Of the 16 bonds that its middle has as cut, it has broken 0, and it has made 0 new. As vectors they lie 0.26 Å from the crystal's. The coordination there is 5.2. So it keeps its phase. It is only metastable, as another film that was found lies 0.89 eV a cell (223 meV per cation) lower in r²SCAN+rVV10, at the same lattice. Of the 12 bonds that that one's middle has as cut, it has broken 6, and it has made 2 new. As vectors they lie 1.27 Å from the crystal's. The coordination there is 4.8. So it has left its phase, as it was cut.", "energies": {"about": "The film's energy over that of its crystal, for the area of its two faces, so it's their mean.", "surface_energy_J_per_m2": {"r²SCAN+rVV10": 1.916, "r²SCAN": 1.705, "PBEsol": 1.568, "LDA": 1.786, "one-shot HSE06": 1.579, "HSE06": 1.576, "spread_as_percent_of_the_main_value": 18}, "the_compound's_usual_phase": "monoclinic (P2₁/c)", "the_film's_energy_over_that_phase's_crystal_meV_per_cation": {"r²SCAN+rVV10": 1641.1, "r²SCAN": 1460.0, "PBEsol": 1342.5, "LDA": 1529.3, "one-shot HSE06": 1352.2, "HSE06": 1349.8}}, "r²SCAN+rVV10_stress": {"about": "The film's stress beyond its crystal's, as the mean of its two faces. It's positive where a face would shrink, and x is along the cell's first axis.", "surface_stress_N_per_m": {"xx": 0.05, "yy": -1.1, "xy": 0.01}}, "levels_eV": {"the_top's_vacuum_over_the_bottom's": {"r²SCAN+rVV10": 0.0, "r²SCAN": 0.0, "PBEsol": 0.0, "LDA": 0.0, "HSE06": 0.0}, "about_the_edges": "Against the vacuum beside each face. The film's own edges are its last filled and first empty levels, wherever in the film they lie. The crystal's edges are those of the bulk, placed by the mean potential at the middle layers' cations, so they leave out surface states and confinement.", "the_film's_own_edges": {"r²SCAN+rVV10": {"top": {"ionisation_energy": 7.62, "electron_affinity": 3.6}, "bottom": {"ionisation_energy": 7.62, "electron_affinity": 3.6}, "gap": 4.03}, "one-shot HSE06": {"top": {"ionisation_energy": 8.36, "electron_affinity": 3.21}, "bottom": {"ionisation_energy": 8.36, "electron_affinity": 3.2}, "gap": 5.16}, "HSE06": {"top": {"ionisation_energy": 8.36, "electron_affinity": 3.3}, "bottom": {"ionisation_energy": 8.36, "electron_affinity": 3.3}, "gap": 5.06}}, "the_crystal's_edges": {"r²SCAN+rVV10": {"top": {"ionisation_energy": 7.57, "electron_affinity": 3.31}, "bottom": {"ionisation_energy": 7.57, "electron_affinity": 3.3}, "gap": 4.27}, "one-shot HSE06": {"top": {"ionisation_energy": 8.31, "electron_affinity": 2.86}, "bottom": {"ionisation_energy": 8.31, "electron_affinity": 2.86}, "gap": 5.45}, "HSE06": {"top": {"ionisation_energy": 8.33, "electron_affinity": 2.98}, "bottom": {"ionisation_energy": 8.33, "electron_affinity": 2.98}, "gap": 5.35}}}, "r²SCAN+rVV10_structure": {"about": "Coordinations are Hoppe's effective ones, with their weighted bond lengths. An anion's charge is Bader's, with its hydrogens'. A face's anions are those down to 1.2 Å under its outer layer of cations.", "space_group_within_0.05_A": "P2_1", "its_cut_leaves_two_like_faces": true, "the_crystal": {"coordination": 6.7, "bond_A": 2.134, "bader_charge_e": 2.66, "anions": ["4 O on 3 cations at 2.09 Å, -1.31 e", "4 O on 4 cations at 2.20 Å, -1.36 e"]}, "layers_of_cations_from_the_top": {"coordination": [5.2, 5.2], "bond_A": [2.069, 2.069], "bader_charge_e": [2.56, 2.56]}, "spacings_between_them_A": [2.104], "their_changes_from_the_crystal's_percent": [-6.5], "each_face's_anions_and_any_foreign_ones_inside": {"top": ["2 O on 2 cations at 1.96 Å, -1.20 e", "2 O on 4 cations at 2.21 Å, -1.36 e"], "bottom": ["2 O on 2 cations at 1.96 Å, -1.20 e", "2 O on 4 cations at 2.21 Å, -1.36 e"]}, "cell_A": [[5.209, 0.0, 0.0], [0.0, 5.268, 0.0], [0.0, 0.0, 18.2]], "fractional_positions": {"O": "0.8121 0.3621 0.6151; 0.6832 0.8595 0.6150; 0.2643 0.3220 0.5239; 0.2438 0.8171 0.5237; 0.7437 0.2882 0.4763; 0.7644 0.7834 0.4761; 0.1831 0.2458 0.3850; 0.3121 0.7432 0.3849", "Zr": "0.9247 0.0610 0.5601; 0.4246 0.0446 0.4399", "Hf": "0.5762 0.5617 0.5556; 0.0762 0.5438 0.4444"}}, "notes_on_the_results": {"doubts": ["Any faces with which it leaves its phase are passed over, so its faces needn't be those that it has at other thicknesses.", "No barrier towards the lower film was calculated, so this one may only rest on a shoulder on the way there."]}, "run_times": ["a crystal's r²SCAN+rVV10 relaxation in VASP, with steps from PET-MAD, 5 runs (12 to 24 atoms): 246 to 776 s each on 16 vCPUs (AMD EPYC, Intel Xeon).", "a search of the faces with the learned potential PET-MAD, 2 runs (12 atoms): 49 to 124 s each on 16 vCPUs (AMD EPYC).", "a film's r²SCAN+rVV10 relaxation in VASP, with steps from PET-MAD, 2 runs (12 atoms): 173 to 206 s each on 8 vCPUs (AMD EPYC, Intel Xeon).", "relaxations with the learned potential PET-MAD (12 atoms): 17 s on 8 vCPUs (AMD EPYC).", "a film's single points in VASP, in r²SCAN+rVV10, r²SCAN, PBEsol and the LDA, with Bader's charges by critic2 (12 atoms): 258 s on 8 vCPUs (AMD EPYC).", "a film's one-shot HSE06 single point in VASP, after one in r²SCAN+rVV10 (12 atoms): 99 s on 16 vCPUs (Intel Xeon).", "a film's HSE06 single point in VASP, after one in r²SCAN+rVV10 (12 atoms): 502 s on 16 vCPUs (AMD EPYC).", "a crystal's single points in VASP, in r²SCAN+rVV10, r²SCAN, PBEsol and the LDA, with Bader's charges by critic2 (12 atoms): 189 s on 8 vCPUs (AMD EPYC).", "a crystal's one-shot HSE06 single point in VASP, after one in r²SCAN+rVV10, 2 runs (12 atoms): 116 to 210 s each on 8 vCPUs (AMD EPYC).", "a crystal's HSE06 single point in VASP, after one in r²SCAN+rVV10 (12 atoms): 523 s on 16 vCPUs (Intel Xeon).", "a crystal's single points in VASP, in r²SCAN+rVV10, r²SCAN, PBEsol and the LDA, with Bader's charges by critic2 (12 atoms): 322 s on 16 vCPUs (AMD EPYC).", "a crystal's HSE06 single point in VASP, after one in r²SCAN+rVV10 (12 atoms): 929 s on 32 vCPUs (AMD EPYC)."]}